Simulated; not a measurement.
{"formula": "La3Ag4Sn2Ge2", "space_group": "Immm", "property": "Mössbauer parameters", "of": {"nucleus": "119Sn"}, "method": {"name": "r²SCAN", "program": "dft", "known_error": "In our tests its isomer shifts missed 27 measured ones by 0.12 mm/s on average, and its splittings were typically a quarter off, and too large for tin(II)."}, "notes": ["The parameters are for atoms at rest. Velocities are for the γ ray of 23.87 keV. The splitting has the sign of eQVzz, for the excited level's tabulated quadrupole moment Q of −132 mb (Stone, IAEA, INDC(NDS)-0833, 2021).", "The isomer shift is against CaSnO₃ or SnO₂, from the density at the nucleus by a straight line that is fitted to the measured shifts of 27 sites. How well it ranks similar crystals hasn't been tested.", "Spin–orbit coupling is left out, which can move the gradients at and beside Sn. In our tests it moved some heavy elements' by next to nothing, and Bi's in Bi₂Se₃ by over half.", "Where the asymmetry is near 1, the signs and Vzz's axis say little."], "structure": {"cell": {"a": 4.661, "b": 7.229, "c": 15.484}, "sites": [["La", "2a", 0, 0, 0], ["La", "4j", 0.5, 0, 0.3732], ["Ag", "8l", 0, 0.307, 0.3401], ["Sn", "4i", 0, 0, 0.217], ["Ge", "4h", 0, 0.1775, 0.5]], "relaxed_in": "r²SCAN", "starting_structure": "a calculated one from the Open Quantum Materials Database"}, "values": {"sites": {"Sn": {"isomer_shift_mm_per_s": 1.79, "quadrupole_splitting_mm_per_s": 1.07, "Vzz_1e21_V_per_m2": -11.7, "asymmetry": 0.83, "Vzz_axis": "along c"}}}, "ground_state": {"method": "r²SCAN", "program": "dft", "energy_above_hull_meV_per_atom": 0, "magnetic_order": "none"}, "notes_on_the_results": {"notes": ["By Löwdin's projections, Sn's valence shell holds 1.47 s and 3.35 p electrons, of which the p orbital along the axis of Vzz holds 1.17 electrons, and the two across it 1.09 each on average. These counts move charge from anions to cations, so they compare only between sites with like neighbours, and to about 0.03 electron. In our tests an imbalance of under 0.2 electron followed the gradient poorly. In a few test crystals an s electron was worth about +3.6 mm/s of shift, and a p electron −0.4."]}, "run_times": {"this_property": ["r²SCAN single point with electric field gradients, 2 runs (11 atoms): 11 s (432 k-points) and 25 s (960 k-points) on 16 vCPUs (AMD EPYC).", "r²SCAN single point (11 atoms, 432 k-points): 20 s on 16 vCPUs (AMD EPYC).", "Together these used 15 vCPU-minutes."]}}